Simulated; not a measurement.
{"formula": "Li5NbO5", "space_group": "C2/c", "property": "electric field gradients and quadrupole couplings", "method": {"name": "r²SCAN", "program": "dft", "known_error": "In our tests on 74 crystals, 83 quadrupole couplings of various elements lay typically 10% from the measured ones, and within 25% four times in five, though small ones can be far off."}, "notes": ["The gradients are for atoms at rest. Vzz is the tensor's principal value of largest size. A coupling is the size of eQVzz/h, for the isotope's tabulated quadrupole moment Q (Stone, IAEA, INDC(NDS)-0833, 2021). A site's number counts its element's sites in the structure's order.", "The remaining notes are on the crystal's structure and ground state.", "In a wide-gap oxide of Ti, V, Nb, Ta, Mo or W, the gap in r²SCAN is typically 0 to 15% below the measured edge of absorption, by our tests."], "caution": "Some of these results are doubtful; see the notes after them.", "structure": {"cell": {"a": 5.66, "b": 9.209, "c": 8.948, "beta": 104.25}, "sites": [["Li", "4e", 0, 0.1694, 0.25], ["Li", "8f", 0.1243, 0.3253, 0.0598], ["Li", "8f", 0.1583, 0.1138, 0.5422], ["Nb", "4e", 0, 0.5872, 0.25], ["O", "4e", 0, 0.3852, 0.25], ["O", "8f", 0.1584, 0.3306, 0.6064], ["O", "8f", 0.1863, 0.1123, 0.0878]], "relaxed_in": "r²SCAN", "starting_structure": "a calculated one from the Alexandria database"}, "values": {"sites": {"Li1": {"Vzz_1e21_V_per_m2": 0.143, "asymmetry": 0.66, "isotope": "7Li", "quadrupole_coupling_size_MHz": 0.139, "highest_NQR_line_MHz": 0.074}, "Li2": {"Vzz_1e21_V_per_m2": -0.093, "asymmetry": 1.0, "isotope": "7Li", "quadrupole_coupling_size_MHz": 0.089, "highest_NQR_line_MHz": 0.052}, "Li3": {"Vzz_1e21_V_per_m2": -0.115, "asymmetry": 0.77, "isotope": "7Li", "quadrupole_coupling_size_MHz": 0.112, "highest_NQR_line_MHz": 0.061}, "Nb": {"Vzz_1e21_V_per_m2": 10.0, "asymmetry": 0.18, "Vzz_axis": "along b (towards a neighbouring O)", "isotope": "93Nb", "quadrupole_coupling_size_MHz": 77.6, "highest_NQR_line_MHz": 12.9}, "O1": {"Vzz_1e21_V_per_m2": 0.41, "asymmetry": 0.71, "isotope": "17O", "quadrupole_coupling_size_MHz": 0.253, "highest_NQR_line_MHz": 0.07}, "O2": {"Vzz_1e21_V_per_m2": 2.01, "asymmetry": 0.71, "isotope": "17O", "quadrupole_coupling_size_MHz": 1.24, "highest_NQR_line_MHz": 0.345}, "O3": {"Vzz_1e21_V_per_m2": 1.25, "asymmetry": 0.5, "isotope": "17O", "quadrupole_coupling_size_MHz": 0.774, "highest_NQR_line_MHz": 0.222}}}, "ground_state": {"method": "r²SCAN", "program": "dft", "energy_above_hull_meV_per_atom": 32, "magnetic_order": "none"}, "notes_on_the_results": {"notes": ["By Löwdin's projections, Nb's d orbitals hold 3.22 electrons, and dxy + dx²−y² − (dxz + dyz)/2 − dz² is −0.05, with z along the axis of Vzz. These counts move charge from anions to cations, so they compare only between sites with like neighbours, and to about 0.03 electron. A positive imbalance makes Vzz more positive, but uneven p orbitals, which aren't counted, often outweigh it.", "Where the asymmetry is near 1, Vzz's sign and axis say little.", "The remaining notes are on the crystal's structure and ground state.", "Another structure of this formula, one from the Materials Project in space group C2/m, lies 22 meV per atom below the crystal."]}, "run_times": {"this_property": ["r²SCAN single point with electric field gradients (22 atoms, 196 k-points): 6 s on 16 vCPUs (AMD EPYC).", "r²SCAN single point (22 atoms, 196 k-points): 7 s on 16 vCPUs (AMD EPYC).", "Together these used 3.5 vCPU-minutes."]}}